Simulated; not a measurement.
{"formula": "SrBi2Ta2O9", "space_group": "Aea2", "property": "surface energy and band edges", "of": {"face": "(0 1 0)", "terminations": ["half a plane of O, with Bi at 1.06 Å beneath it as cut", "half a plane of O, with Ta at 1.88 Å beneath it as cut"]}, "method": {"name": "r²SCAN on a slab, with HSE06 for the band edges that are marked so", "program": "dft", "known_error": "In our tests on ten faces, ionisation energies were on average 0.4 eV off in HSE06 and 0.8 in r²SCAN, and up to 1.1 and 1.7 too low (MgO), and seven faces' affinities 0.3 and 0.4 eV off on average, and up to 0.9 and 1.2; the surface energy is untested."}, "notes": ["The band edges are the crystal's own, and leave out the face's states in the gap, which either side may hold.", "The cut leaves half of one plane on each side, and a face that ends in a whole plane can have very different values.", "The slab's two sides differ, so its energy and stress are their means, and any pair of numbers is in the order of the terminations.", "The slab is bare and stoichiometric. A learned potential (PET-OMat) chose its cut and starting positions, from which r²SCAN relaxed it, with its middle held. A reconstruction may have been missed."], "values": {"mean_surface_energy_J_per_m2": 1.15, "ionisation_energy_eV": [6.13, 8.75], "electron_affinity_eV": [3.27, 5.89], "ionisation_energy_hse06_eV": [6.68, 9.43], "electron_affinity_hse06_eV": [2.95, 5.7], "filled_surface_states_above_valence_top_eV": 0.2, "mean_tensile_surface_stress_averaged_over_directions_N_per_m": 0.1, "outer_atoms_move_out_from_slab_middle_A": [{"O": -0.01}, {"O": 0.11}]}, "measured": ["Measured on SrBi2Ta2O9 (Cmc21): electron affinity 3.4 eV (film, XPS)."], "structure": {"cell": {"a": 5.554, "b": 25.159, "c": 5.585}, "sites": [["Sr", "4a", 0, 0, 0], ["Bi", "8b", -0.0065, 0.2003, 0.1081], ["Ta", "8b", -0.0004, 0.0833, 0.5016], ["O", "4a", 0, 0, 0.4866], ["O", "8b", -0.0113, 0.158, 0.477], ["O", "8b", 0.2384, 0.076, 0.2304], ["O", "8b", 0.2405, 0.4256, 0.2508], ["O", "8b", 0.2545, 0.2499, 0.8035]], "relaxed_in": "r²SCAN", "starting_structure": "a calculated one from the Open Quantum Materials Database", "slab": {"atoms": 56, "thickness_A": 25.2, "surface_cell": {"a": 5.55, "b": 5.59, "gamma": 90.0}}}, "ground_state": {"method": "r²SCAN", "program": "dft", "energy_above_hull_meV_per_atom": 5, "magnetic_order": "none"}, "notes_on_the_results": {"notes": ["The cut breaks 3.2 Bi–O (2.32 Å) and 3.2 Ta–O (1.89 Å) bonds per nm², besides 3.2 Bi–O (2.97 Å) contacts, for the two new faces together.", "The values leave out spin–orbit coupling, which takes the crystal's gap from 2.86 to 2.84 eV, and can move both band edges.", "Another cut of this face gives 1.27 J/m², as the mean of its two sides.", "The remaining notes are on the crystal's structure and ground state.", "The crystal lies 5 meV per atom above another structure of this formula, a measured one (COD 1525918) in space group Cmc2_1.", "Without spin–orbit coupling, a wide gap in r²SCAN of an oxide of Bi is typically within about 10% of the measured edge of absorption."]}, "run_times": {"this_property": ["The learned potential PET-OMat, first guess at the structure, which DFT may not use (28 atoms): 14 s on 4 vCPUs (Intel Xeon).", "The learned potential PET-OMat, screening and relaxations of candidate slabs, 5 runs: from 3.9 min (at most 128 atoms, 1 face) to 18 min (at most 128 atoms, 13 faces) on 16 vCPUs (AMD EPYC), summing to 41 min.", "r²SCAN single point, 15 runs: from 16 s (28 atoms, 16 k-points, cell with vacuum) to 9.1 min (140 atoms, 35 k-points, cell with vacuum) on 16 vCPUs (AMD EPYC), summing to 28 min.", "r²SCAN single point, 9 runs: from 19 s (28 atoms, 9 k-points, cell with vacuum) to 53 s (28 atoms, 40 k-points) on 4 vCPUs (AMD EPYC), summing to 6.1 min.", "r²SCAN relaxation in a fixed cell, 8 runs (cell with vacuum): from 17 s (28 atoms, 9 k-points, 6 steps) to 59 s (84 atoms, 6 k-points, 8 steps) on 16 vCPUs (AMD EPYC), summing to 5.1 min.", "r²SCAN single point with band energies, 4 runs (cell with vacuum): from 64 s (56 atoms, 16 k-points, bands at 28 k-points) to 2.3 min (84 atoms, 8 k-points, bands at 22 k-points) on 16 vCPUs (AMD EPYC), summing to 6.7 min.", "r²SCAN single point with band energies, 2 runs (28 atoms, bands at 1 k-point): 23 s (32 k-points) and 23 s (20 k-points) on 4 vCPUs (AMD EPYC).", "HSE06 single point with band energies (28 atoms, 32 k-points, bands at 1 k-point): 43 s on 16 vCPUs (AMD EPYC).", "HSE06 single point, 4 runs (cell with vacuum): from 32 s (28 atoms, 9 k-points) to 76 s (56 atoms, 3 k-points) on 16 vCPUs (AMD EPYC), summing to 3.6 min.", "Together these used 23 vCPU-hours.", "These runs were for 6 cuts of its faces together."]}}